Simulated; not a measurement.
{"formula": "LuNbO4", "space_group": "I4_1/a", "property": "surface energy and band edges", "of": {"face": "(1 1 2)", "termination": "O, with 2 O at 1.10 Å beneath it as cut"}, "method": {"name": "r²SCAN on a slab, with HSE06 for the band edges that are marked so", "program": "dft", "known_error": "In our tests on ten faces, ionisation energies were on average 0.4 eV off in HSE06 and 0.8 in r²SCAN, and up to 1.1 and 1.7 too low (MgO), and seven faces' affinities 0.3 and 0.4 eV off on average, and up to 0.9 and 1.2; the surface energy is untested."}, "notes": ["The band edges are the crystal's own, and leave out the face's states in the gap.", "The cut isn't flat, but goes round some atoms.", "The cut breaks 16.9 Lu–O (2.29 to 2.34 Å) bonds per nm², for the two new faces together.", "The slab is bare and stoichiometric. A learned potential (PET-OMat) chose its cut and starting positions, from which r²SCAN relaxed it, with its middle held. A reconstruction may have been missed.", "The remaining notes are on the crystal's structure and ground state.", "In a wide-gap oxide of Ti, V, Nb, Ta, Mo or W, the gap in r²SCAN is typically 0 to 15% below the measured edge of absorption, by our tests."], "values": {"surface_energy_J_per_m2": 1.2, "ionisation_energy_eV": 7.82, "electron_affinity_eV": 3.6, "ionisation_energy_hse06_eV": 8.56, "electron_affinity_hse06_eV": 3.21, "gap_at_face_eV": 3.96, "filled_surface_states_above_valence_top_eV": 0.25, "tensile_surface_stress_averaged_over_directions_N_per_m": 1.3, "outer_atoms_move_out_from_slab_middle_A": {"O": -0.07}}, "structure": {"origin_choice": 2, "cell": {"a": 5.134, "c": 10.816}, "sites": [["Lu", "4a", 0, 0.25, 0.125], ["Nb", "4b", 0, 0.25, 0.625], ["O", "16f", 0.1828, 0.0024, 0.2845]], "relaxed_in": "r²SCAN", "starting_structure": "a guess, made by putting other elements into another crystal's structure, and relaxing or resizing it with learned potentials", "slab": {"atoms": 72, "thickness_A": 18.1, "surface_cell": {"a": 6.51, "b": 7.26, "gamma": 90.0}}}, "ground_state": {"method": "r²SCAN", "program": "dft", "energy_above_hull_meV_per_atom": 0, "magnetic_order": "none"}, "run_times": {"this_property": ["The learned potential PET-OMat, first guess at the structure, which DFT may not use (12 atoms): 12 s on 4 vCPUs (AMD EPYC).", "The learned potential PET-OMat, screening and relaxations of candidate slabs, 3 runs (at most 128 atoms): from 1.7 min (1 face) to 13 min (13 faces) on 16 vCPUs (AMD EPYC), summing to 18 min.", "r²SCAN relaxation in a fixed cell, 6 runs (cell with vacuum): from 13 s (24 atoms, 16 k-points, 6 steps) to 50 s (72 atoms, 9 k-points, 6 steps) on 16 vCPUs, summing to 3.3 min.", "r²SCAN single point, 8 runs: from 12 s (12 atoms, 80 k-points) to 35 s (36 atoms, 16 k-points, cell with vacuum) on 4 vCPUs (AMD EPYC), summing to 2.8 min.", "r²SCAN single point, 4 runs (cell with vacuum): from 17 s (36 atoms, 16 k-points) to 37 s (72 atoms, 12 k-points) on 16 vCPUs (AMD EPYC), summing to 1.8 min.", "r²SCAN single point with band energies, 3 runs (cell with vacuum): from 33 s (36 atoms, 16 k-points, bands at 38 k-points) to 62 s (72 atoms, 12 k-points, bands at 20 k-points) on 16 vCPUs (AMD EPYC), summing to 2.6 min.", "r²SCAN single point with band energies, 2 runs (12 atoms, bands at 1 k-point): 8 s (32 k-points) and 9 s (4×4×4 k-mesh) on 4 vCPUs (AMD EPYC).", "HSE06 single point with band energies (12 atoms, 32 k-points, bands at 2 k-points): 10 s on 16 vCPUs (AMD EPYC).", "HSE06 single point, 3 runs (cell with vacuum): from 18 s (24 atoms, 9 k-points) to 63 s (48 atoms, 4 k-points) on 16 vCPUs (AMD EPYC), summing to 2.1 min.", "Together these used 7.8 vCPU-hours.", "These runs were for 3 cuts of its faces together."]}}